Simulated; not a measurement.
{"formula": "Y6Ag2C", "space_group": "P2_1/c", "property": "orbital make-up of the electronic states", "method": {"name": "r²SCAN, with Löwdin's projections of the states", "program": "our DFT code", "known_error": "In our tests on 61 crystals, our DFT code and VASP agreed within 0.05 eV on a centre and 1 point on a share nine times in ten, but another choice of orbitals often changes a share by 10 to 60% of itself, and typically moves a centre by 0.1 eV, or by 0.3 for an early metal's d and 0.7 for a metal's p."}, "notes": ["Our DFT code projects the states on free atoms' orbitals, made orthogonal by Löwdin's method, and our own script averages over energy, so counts and shares are approximate.", "A shell's centre is the mean energy of the middle 80% of its filled states, over all its element's atoms, and its marks are the means around their 10% and 90% points. Its count includes its share of the bonds, so a formally empty shell has one too.", "Energies are from the Fermi level, and states are counted down to −12 eV, or −17 for Y 4d and C 2p. A shell may have gaps between its marks, so its centre is a mean and needn't be a level. Weight in a distant band can pull a mark far out, and the centre too.", "Densities of states are of both spins, and are converged to about 5%, except beside narrow peaks and in dips. Those at the Fermi level are averaged over about 0.1 eV, so beside a steep edge they take in its tail.", "The rest of the states lies in shells that aren't named, such as most elements' outer s, or in no orbital, as between the atoms. Most metals' empty p shells aren't projected on, so their neighbours' counts and shares take in part of that weight.", "The d shell of Y is wide enough to take in part of the neighbours' states, so its weight in the filled states and at the Fermi level can be too high."], "structure": {"cell": {"a": 6.826, "b": 7.032, "c": 11.818, "beta": 124.86}, "sites": [["Y", "4e", 0.1441, 0.0144, 0.2424], ["Y", "4e", 0.2565, 0.7241, 0.0508], ["Y", "4e", 0.3286, 0.2108, 0.0506], ["Ag", "4e", 0.2699, 0.047, 0.7497], ["C", "2a", 0, 0, 0]], "relaxed_in": "r²SCAN", "starting_structure": "a calculated one from the Alexandria database"}, "values": {"filled_shells": {"Y 4d": {"electrons_per_atom": 2.0, "centre_eV": -1.38, "lower_mark_eV": -4.4, "upper_mark_eV": -0.2}, "Ag 4d": {"electrons_per_atom": 9.7, "centre_eV": -5.08, "lower_mark_eV": -5.2, "upper_mark_eV": -5.0}, "C 2p": {"electrons_per_atom": 3.4, "centre_eV": -2.34, "lower_mark_eV": -3.1, "upper_mark_eV": -0.9}}, "states_at_the_fermi_level_per_eV_per_atom": 1.02, "mean_states_per_eV_per_atom_in_ranges_from_the_fermi_level": {"−1.5 to 0 eV": 0.81, "−0.3 to 0 eV": 1.08, "0 to 0.3 eV": 0.69, "0 to 1.5 eV": 0.88}, "shares_at_the_fermi_level_percent": {"Y 4d": 79, "C 2p": 2, "Ag 4d": 1, "the rest": 18}, "states_at_the_fermi_level_per_eV_per_atom_of_its_element": {"Y 4d": 1.21, "Ag 4d": 0.057, "C 2p": 0.16}}, "ground_state": {"method": "r²SCAN", "program": "our DFT code", "energy_above_hull_meV_per_atom": 1, "magnetic_order": "none"}, "notes_on_the_results": {"notes": ["Within 1.5 eV of the Fermi level the density of states, per eV and atom and averaged over about 0.1 eV, is highest (1.43) at +1.30 eV. Within 1.5 eV of the Fermi level it is lowest (0.16) at +0.40 eV."]}, "run_times": {"this_property": ["Our DFT code, r²SCAN single point with density of states (18 atoms, 100 k-points, 700-point k-mesh for the density of states): 2.0 min on 16 vCPUs (Intel Xeon)."]}}